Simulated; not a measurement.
{"formula": "Rb3Nb2Br9", "space_group": "P6_3/mmc", "property": "refractive index and optical absorption", "method": {"name": "r²SCAN+rVV10 by independent particles, moved to HSE06's gap, without excitons, local fields, phonons or spin–orbit coupling", "program": "dft", "known_error": "We have no test on magnets, and in our tests on 54 other crystals with direct gaps over 1.2 eV, it missed the refractive index measured below the gap by 3% on average."}, "notes": ["In a magnet one shift for all transitions is crude, and those within an ion's own shell, which colour many such crystals, are missing.", "The onsets share the error of HSE06's gap. In our one test on a magnet of a 4d or 5d metal HSE06's gap was about 2 eV wider than the measured one, and in 44 magnetic insulators of 3d metals it missed by 0.7 eV on average.", "The remaining notes are on the crystal's structure and ground state.", "Without a U, the gap in r²SCAN+rVV10 of a compound with moments on an open d shell can be several times too narrow.", "r²SCAN+rVV10 can choose the wrong magnetic order, or give one to a crystal that really has none."], "caution": "Some of these results are doubtful; see the notes after them.", "values": {"refractive_index_at_long_wavelengths": 2.26, "electronic_permittivity": 5.1, "refractive_index_at_589_nm": 1.92, "refractive_index_at_589_nm_by_polarisation": {"across c": 1.97, "along c": 1.83}, "birefringence_at_long_wavelengths": 0.602, "birefringence_at_589_nm": 0.181, "abbe_number": null, "onset_of_direct_absorption_at_1_per_μm_eV": 1.21, "onset_above_band_gap_eV": 0.05, "onset_of_direct_absorption_at_10_per_μm_eV": 1.3, "direct_absorption_at_589_nm_per_μm": 2.0, "efficiency_of_an_ideal_solar_cell_0.5_μm_thick_by_direct_absorption_percent": 26.1}, "structure": {"cell": {"a": 7.578, "c": 17.659}, "sites": [["Rb", "2b", 0, 0, 0.25], ["Rb", "4f", "1/3", "2/3", 0.0706], ["Nb", "4f", "1/3", "2/3", 0.6741], ["Br", "6h", 0.4903, 0.9806, 0.25], ["Br", "12k", 0.17, 0.34, 0.5908]], "relaxed_in": "r²SCAN+rVV10", "starting_structure": "a measured one from the Crystallography Open Database"}, "ground_state": {"method": "r²SCAN+rVV10", "program": "dft", "energy_above_hull_meV_per_atom": 0, "magnetic_order": "antiferromagnetic"}, "notes_on_the_results": {"notes": ["Every transition is moved up by 0.46 eV, which makes the least direct gap 1.19 eV, as in HSE06. The band gap in HSE06 is 1.16 eV, and without phonons nothing is absorbed between the two.", "The transition across r²SCAN+rVV10's least direct gap is weak: its Kane energy 2|p|²/m is 0.03 eV, as a mean over polarisations (0.00 across c and 0.10 along c). Several states lie at each end, and the Kane energy is summed over those at one end. The first transition at that point whose mean Kane energy is 1 eV or more lies 2.35 eV higher.", "Some polarisation reaches 1 per μm at 1.19 eV, and at 1.41 eV all of them do, a spread of 0.22 eV. By axis, it is first reached at 1.41 eV across c and 1.19 eV along c.", "Up to 8 eV, the mean ε₂, smoothed by 0.1 eV, has peaks of 5.4 at 1.4 eV, 6.5 at 3.6 eV, 2.1 at 4.7 eV and 3.9 at 7.0 eV.", "Light of 589 nm lies above the direct gap, so the index there is the real part of a complex one, which we haven't tested and which can change fast with the wavelength. The mean index rises by 0.3723 from 656 to 486 nm, for an Abbe number of 2.5, which doesn't count, since the crystal absorbs at or near those wavelengths.", "Sunlight (AM1.5G) offers 41.9 mA/cm² above the band gap of 1.16 eV, of which a film 500 nm thick on a mirror, with no reflection at its front, absorbs 32.9. With only the radiative loss of a perfect absorber with that gap, a film's efficiency would be 26.1%.", "The order of its spins splits polarisations that the given structure makes alike, so the spread of the onsets is unsure, and the birefringence may owe something to that order."]}, "run_times": {"this_property": ["HSE06 single point with band energies (56 atoms, 4 k-points, bands at 2 k-points, spin-polarised): 2.4 min on 32 vCPUs (Intel Xeon).", "PBEsol+U single point (56 atoms, 2 k-points, spin-polarised): 79 s on 4 vCPUs (AMD EPYC).", "HSE06 single point (56 atoms, 4 k-points, spin-polarised): 12 min on 32 vCPUs (AMD EPYC).", "r²SCAN+rVV10 single point with independent-particle optics (56 atoms, 54 k-points, 343 empty bands, k·p interpolation between the k-points, spin-polarised): 2.8 h on 32 vCPUs (AMD EPYC).", "r²SCAN+rVV10 single point with independent-particle optics (56 atoms, 54 k-points, 1 k-point for the optics, 128 empty bands, spin-polarised): 8.0 min on 16 vCPUs (AMD EPYC).", "Together these used 99 vCPU-hours."]}}